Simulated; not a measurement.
{"formula": "CsRb2Br3", "space_group": "P-3m1", "property": "electric field gradients and quadrupole couplings", "method": {"name": "r²SCAN+rVV10", "program": "dft", "known_error": "In our tests on 74 crystals, 83 quadrupole couplings of various elements lay typically 10% from the measured ones, and within 25% four times in five, though small ones can be far off."}, "notes": ["The gradients are for atoms at rest. Vzz is the tensor's principal value of largest size. A coupling is the size of eQVzz/h, for the isotope's tabulated quadrupole moment Q (Stone, IAEA, INDC(NDS)-0833, 2021). A site's number counts its element's sites in the structure's order.", "The remaining notes are on the crystal's structure and ground state.", "The gap of a halide in r²SCAN+rVV10 is typically 25 to 35% too narrow, by our tests."], "values": {"sites": {"Cs": {"Vzz_1e21_V_per_m2": -3.03, "asymmetry": 0.0, "isotope": "133Cs", "quadrupole_coupling_size_MHz": 0.252, "highest_NQR_line_MHz": 0.054}, "Rb": {"Vzz_1e21_V_per_m2": 0.57, "asymmetry": 0.0, "isotope": "87Rb", "quadrupole_coupling_size_MHz": 1.85, "highest_NQR_line_MHz": 0.926}, "Br1": {"Vzz_1e21_V_per_m2": -0.59, "asymmetry": 0.0, "Vzz_axis": "along c", "isotope": "79Br", "quadrupole_coupling_size_MHz": 4.43, "highest_NQR_line_MHz": 2.22}, "Br2": {"Vzz_1e21_V_per_m2": 0.24, "asymmetry": 0.0, "Vzz_axis": "along c", "isotope": "79Br", "quadrupole_coupling_size_MHz": 1.83, "highest_NQR_line_MHz": 0.913}}}, "structure": {"cell": {"a": 4.917, "c": 12.129}, "sites": [["Cs", "1a", 0, 0, 0], ["Rb", "2d", "1/3", "2/3", 0.3403], ["Br", "1b", 0, 0, 0.5], ["Br", "2d", "1/3", "2/3", 0.8191]], "relaxed_in": "r²SCAN+rVV10", "starting_structure": "a calculated one from the Open Quantum Materials Database"}, "ground_state": {"method": "r²SCAN+rVV10", "program": "dft", "energy_above_hull_meV_per_atom": 19, "magnetic_order": "none"}, "notes_on_the_results": {"notes": ["By Löwdin's projections, Br1's p orbital along the axis of Vzz holds 1.93 electrons, and the two across it 1.93 each on average; Br2's p orbital along the axis of Vzz holds 1.87 electrons, and the two across it 1.87 each on average. These counts move charge from anions to cations, so they compare only between sites with like neighbours, and to about 0.03 electron. In our tests an imbalance of under 0.2 electron followed the gradient poorly."]}, "run_times": {"this_property": ["r²SCAN+rVV10 single point with electric field gradients (6 atoms, 144 k-points): 20 s on 4 vCPUs (Intel Xeon).", "r²SCAN+rVV10 single point (6 atoms, 144 k-points): 10 s on 4 vCPUs (Intel Xeon).", "Together these used 2.0 vCPU-minutes."]}}